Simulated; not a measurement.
{"formula": "HfSi", "space_group": "Pnma", "property": "relaxed structure and ground state", "method": {"name": "r²SCANh", "program": "dft", "in_general": "The crystal is relaxed with density functional theory in a plane-wave PAW code, using r²SCANh, a hybrid of r²SCAN with a tenth of exact exchange, with spin. DFT starts from a learned potential's guess (PET-MAD or PET-OMat) where that lies near the starting structure, and from the starting structure too where the guess goes far. A few collinear magnetic orders are tried wherever a moment survives, and the relaxation keeps the starting symmetry unless such an order lowers it. All this is at 0 K, for perfectly ordered crystals, without zero-point energy, spin–orbit coupling, a Hubbard U or long-range dispersion forces. Here r²SCAN relaxes each crystal first and searches its magnetic orders. r²SCANh then relaxes it again on a coarser k-mesh, and its energy is corrected to the usual mesh by the change that r²SCAN shows between the two. That leaves an error of about 2 meV per atom in an insulator, and up to 20 in a metal. Where both functionals give a crystal no moments and a gap of over 0.15 eV, and r²SCAN shows that the coarser mesh displaces its structure, that is corrected in the same way."}, "notes": ["r²SCANh began from r²SCAN's result, and ran on a coarser k-mesh. Its energy is corrected to the usual mesh by the change that r²SCAN shows between the two, which in a metal leaves it uncertain by 5 to 20 meV per atom."], "values": {"volume_Å3_per_atom": 16.88, "density_g_per_cm3": 10.16, "formation_energy_eV_per_atom": -0.883, "band_gap_eV": 0.0, "magnetic_order": "none"}, "structure": {"cell": {"a": 6.868, "b": 3.768, "c": 5.22}, "sites": [["Hf", "4c", 0.1762, 0.25, 0.1263], ["Si", "4c", 0.0428, 0.25, 0.6397]], "relaxed_in": "r²SCANh", "starting_structure": "a measured one from the Crystallography Open Database", "before_relaxation": {"space_group": "Pnma", "cell": {"a": 6.889, "b": 3.772, "c": 5.223}, "sites": [["Hf", "4c", 0.178, 0.25, 0.124], ["Si", "4c", 0.04, 0.25, 0.63]]}}, "measured": ["Measured at an unlisted temperature: a = 6.889 Å, b = 3.772 Å and c = 5.223 Å (Russian Metallurgy, page 128, 1969; COD 1538648). The relaxed volume is 0.5% smaller. In the measured cell, the relaxed fractional coordinates put every atom within 0.06 Å of its measured place."], "notes_on_the_results": {"notes": ["Relaxed HfSi: space group Pnma, 8 atoms in the primitive cell, 16.88 Å³ per atom, 10.16 g/cm³", "Neighbours: Hf has 7 Si (5 at 2.70, 1 at 2.83 and 1 at 2.87 Å) and 10 Hf at 3.34 to 3.77 Å. Si has 2 Si at 2.45 Å and 7 Hf (5 at 2.70, 1 at 2.83 and 1 at 2.87 Å).", "Formation energy: −0.883 eV per atom, from hcp Hf (space group P6_3/mmc) and Si (space group Fd-3m).", "Magnetism: no moments. No lower state with moments came from a search in r²SCAN.", "r²SCAN had relaxed the crystal to 16.92 Å³ per atom.", "Band gap (r²SCANh): none, so it is a metal."]}, "run_times": {"this_calculation": ["r²SCAN single point, 7 runs (8 atoms): from 8 s (108 k-points) to 19 s (630 k-points) on 4 vCPUs, summing to 99 s.", "r²SCAN relaxation, 2 runs (8 atoms): 8 s (280 k-points, 6 steps) and 9 s (630 k-points, 3 steps) on 16 vCPUs (AMD EPYC).", "r²SCANh relaxation (8 atoms, 108 k-points, 4 steps): 2.0 min on 16 vCPUs (AMD EPYC).", "Together these used 44 vCPU-minutes."]}}